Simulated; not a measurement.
{"formula": "GdTbO2Se", "space_group": "P3m1", "property": "effective masses", "method": {"name": "r²SCAN without spin–orbit coupling or phonons, as the bare bands' conductivity masses, averaged over each edge's carriers at 300 K", "program": "Our DFT code and BoltzTraP2 26.3.1", "known_error": "We have no test on magnets, whose masses depend strongly on the functional."}, "notes": ["A carrier's mass is the harmonic mean over directions.", "The distance to the next band is the least at one k-point, among the states within 0.1 eV of the edge.", "The masses are averaged over magnetic domains.", "Spin–orbit coupling on its heavy atoms can change the masses markedly.", "Real 4f levels, which are left out, can lie within the gap, and then take the place of a band edge.", "The moments are held in their order, which a real crystal may have lost at 300 K. Another order, even of nearly the same energy, can halve or double a heavy mass.", "The magnetic cell is 4 times as large as the crystal's primitive cell. That folds the bands, so the next band can be the same one, brought from another wavevector.", "The remaining notes are on the crystal's structure and ground state.", "Tb is calculated as trivalent, with its 4f electrons held in the core, so their moment and levels are left out. Its PAW file is pslibrary's, regenerated with an added f projector that was set by agreement with VASP.", "Tb's filled 4f level can really lie above the anions' bands, and narrow the gap greatly.", "The gap in r²SCAN is usually too narrow, unless a real 4f level lies inside it.", "r²SCAN can choose the wrong magnetic order, or give one to a crystal that really has none."], "values": {"electron_mass_mₑ": 0.88, "electron_masses_by_direction_mₑ": {"in the ab plane": 0.86, "along c": 0.94}, "electron_density_of_states_mass_mₑ": 1.4, "effective_density_of_conduction_states_at_300_K_per_cm3": 4e+19, "distance_to_the_next_conduction_band_of_its_spin_eV": 0.0, "hole_mass_mₑ": 0.84, "hole_masses_by_direction_mₑ": {"in the ab plane": 0.6, "along c": 4.2}, "hole_density_of_states_mass_mₑ": 2.0, "effective_density_of_valence_states_at_300_K_per_cm3": 7.3e+19, "distance_to_the_next_valence_band_of_its_spin_eV": 0.0}, "structure": {"cell": {"a": 3.87, "c": 6.849}, "sites": [["Gd", "1a", 0, 0, 0], ["Tb", "1b", "1/3", "2/3", 0.4194], ["O", "1a", 0, 0, 0.3371], ["O", "1b", "1/3", "2/3", 0.0868], ["Se", "1c", "2/3", "1/3", 0.7082]], "relaxed_in": "r²SCAN", "starting_structure": "a calculated one from the Open Quantum Materials Database"}, "ground_state": {"method": "r²SCAN", "program": "our DFT code", "energy_above_hull_meV_per_atom": 1, "magnetic_order_without_the_4f_moments_of_Tb": "antiferromagnetic"}, "notes_on_the_results": {"notes": ["Two bands of one spin meet at the valence top, to within 5 meV."]}, "run_times": {"this_property": ["Our DFT code, r²SCAN single point with band energies, 6 runs (20 atoms, 144 k-points, spin-polarised): from 91 s (bands at 50 k-points) to 4.6 min (bands at 263 k-points) on 16 vCPUs (Intel Xeon), summing to 21 min.", "BoltzTraP2, band interpolation and Boltzmann transport (20 atoms, 10 bands, 799 irreducible k-points): 41 s on 4 vCPUs (Intel Xeon).", "Together these used 5.6 vCPU-hours."]}}